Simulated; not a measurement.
{"formula": "AgMg2GaTe4", "space_group": "I-42m", "property": "band gap", "method": {"name": "HSE06, without phonons or spin–orbit coupling, but for the values that name the coupling", "program": "dft", "known_error": "In our tests on 80 compounds of Cu or Ag, HSE06 missed the measured gap by 0.35 eV on average, and was usually too narrow."}, "notes": ["The change that spin–orbit coupling makes to the gap is from HSE06 made self-consistent with it."], "structure": {"cell": {"a": 6.402, "c": 12.402}, "sites": [["Ag", "2a", 0, 0, 0], ["Mg", "4d", 0, 0.5, 0.25], ["Ga", "2b", 0, 0, 0.5], ["Te", "8i", 0.2385, 0.2385, 0.3793]], "relaxed_in": "r²SCAN+rVV10", "starting_structure": "a calculated one from the Alexandria database"}, "values": {"band_gap_eV": 2.18, "gap_type": "direct", "valence_top_at": "Γ", "conduction_bottom_at": "Γ", "least_direct_gap_eV": 2.18, "band_gap_with_spin_orbit_eV": 1.94, "least_direct_gap_with_spin_orbit_eV": 1.94}, "ground_state": {"method": "r²SCAN+rVV10", "program": "dft", "energy_above_hull_meV_per_atom": 15, "band_gap_eV": 1.74, "band_gap_with_spin_orbit_eV": 1.55, "magnetic_order": "none"}, "run_times": {"this_property": ["HSE06 single point with band energies (8 atoms, 75 k-points, bands at 2 k-points): 61 s on 16 vCPUs (AMD EPYC).", "HSE06 single point (8 atoms, 16 k-points): 15 s on 16 vCPUs (AMD EPYC).", "HSE06+SOC single point (8 atoms, 16 k-points): 78 s on 16 vCPUs (Intel Xeon).", "Together these used 41 vCPU-minutes."]}}